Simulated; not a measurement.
{"formula": "Na4SnSe4", "space_group": "P-42_1c", "property": "piezoelectric response", "method": {"name": "r²SCAN+rVV10, from the Berry phases and stresses of strained cells, the Born charges and the vibrations at Γ, at 0 K, with the response to a field in r²SCAN", "program": "dft", "known_error": "In our tests of r²SCAN on three crystals like wurtzite, d₃₃ was 2 to 20% from the measured one, and a soft crystal's coefficients, or those whose electrons' and atoms' parts largely cancel, can be much further off."}, "notes": ["The coefficients are the independent ones of one domain, in Voigt's notation, with x along a and y in the plane of a and b. e is for a held strain, and d for a free crystal. Both change sign in the inverted crystal.", "The values leave out spin–orbit coupling.", "The remaining notes are on the crystal's structure and ground state.", "The gap in r²SCAN+rVV10 is typically 20 to 30% too narrow, by our tests."], "caution": "Some of these results are doubtful; see the notes after them.", "structure": {"cell": {"a": 8.089, "c": 7.264}, "sites": [["Na", "8e", 0.0917, 0.3042, 0.4713], ["Sn", "2a", 0, 0, 0], ["Se", "8e", 0.0983, 0.7565, 0.8083]], "relaxed_in": "r²SCAN+rVV10", "starting_structure": "a calculated one from the Materials Project"}, "values": {"largest_longitudinal_e_C_per_m2": 0.16, "largest_longitudinal_d_pC_per_N": null, "largest_shear_d_pC_per_N": null, "size_of_hydrostatic_d_pC_per_N": 0.0, "largest_longitudinal_g_mV_m_per_N": null, "largest_thickness_coupling_k2_percent": 0.9, "largest_shear_thickness_coupling_k2_percent": null, "largest_clamped_film_e31f_C_per_m2": 0.26, "largest_harvesting_figure_GPa": 0.9, "e_C_per_m2": {"e14": 0.17, "e36": 0.07}, "d_pC_per_N": null, "elastic_constants_GPa": {"C11": 41.1, "C12": 11.1, "C13": 17.3, "C33": 53.5, "C44": 5.9, "C66": 11.6}}, "ground_state": {"method": "r²SCAN+rVV10", "program": "dft", "energy_above_hull_meV_per_atom": 0, "magnetic_order": "none"}, "notes_on_the_results": {"notes": ["Strain coefficients, for a free crystal, as calculated but too unsure to count: d₁₄ = 28.1 and d₃₆ = 6.2 pC/N.", "The longitudinal e is largest in size along (x, y, z) = (0.58, 0.58, 0.58), at +0.16 C/m². Of that, −0.17 comes from the electrons with the atoms held, and +0.33 from the atoms' shifts.", "A plate's most nearly longitudinal thickness vibration has a coupling k² of up to 0.9%, with the plate's normal along (x, y, z) = (0.58, 0.58, 0.58). Along it, the static permittivity with the cell held is 8.2, and the stiffness against stretching is 36 GPa. A shear thickness vibration's k² is too unsure to count as a result, since a small error in the forces would change it by more than a quarter.", "In a film that its substrate holds in the plane, the transverse coefficient e₃₁,f, which is the charge on its faces for a stretch in the plane, is up to 0.26 C/m² in size, with the film's normal along (x, y, z) = (0.65, 0.65, 0.38). With that normal, e₃₁,f is −0.26 C/m² for a stretch along (x, y, z) = (−0.27, −0.27, 0.93), against −0.10 for one across that. Of the −0.26, +0.24 comes from the electrons with the atoms held, and −0.50 from the atoms' shifts, to which the vibration at 232 cm⁻¹ (51% Se and 45% Sn, by kinetic energy) gives −0.26. The harvesting figure e₃₁,f²/ε is up to 0.90 GPa, with the normal along (x, y, z) = (0.55, 0.74, 0.39), where the film's relative permittivity is 8.7.", "The strain coefficients d are too unsure to count one by one, since together they would change by more than a quarter with C₁₁, C₂₂, … C₆₆ each 1 GPa stiffer and the vibrations stiffer by their likely error. Most of that change comes from the vibrations, the lowest of which is at 42 cm⁻¹. So stiffened, the largest longitudinal d would be 8.4 pC/N, a plate's largest voltage coefficient g would be 113 mV m/N and the largest shear coefficient would be 19.1 pC/N. The crystal isn't polar, so an equal pressure on all sides gives no polarisation.", "Those oversensitive figures came out as follows: the shear k² 5.6%, the largest longitudinal d 12.0 pC/N, a plate's largest g 158.0 mV m/N and the largest shear coefficient 28.1 pC/N."]}, "run_times": {"this_property": ["r²SCAN+rVV10 finite-difference Γ-point phonons with their ground state (18 atoms, 36 k-points): 2.1 min on 16 vCPUs (AMD EPYC).", "r²SCAN DFPT permittivity and Born charges with their ground state (18 atoms, 36 k-points, further k-points of its own for the field's response): 35 s on 16 vCPUs (AMD EPYC).", "r²SCAN+rVV10 single point with Berry-phase polarisation (18 atoms, 80 k-points): 39 s on 4 vCPUs (AMD EPYC).", "r²SCAN+rVV10 single point with Berry-phase polarisation, 4 runs (18 atoms, 80 k-points): 15 to 21 s each on 16 vCPUs (AMD EPYC), summing to 68 s.", "Together these used 63 vCPU-minutes."]}}